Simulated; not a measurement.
{"formula": "ZrSnS3", "space_group": "Pnma", "property": "a first look at the phonon spectrum and its stability", "method": {"name": "harmonic phonons in a learned potential, starting from the crystal as relaxed in r²SCAN+rVV10", "program": "the learned potential PET-OMat", "settings": {"potential": "PET-OMat"}, "run_in": "PET-OMat", "by_quantity": ["highest phonon at Γ without LO–TO splitting: PET-OMat, harmonic, on a structure that the potential relaxed and DFT didn't"], "in_general": "The potential, and not DFT, relaxes the crystal. Force constants come from moving each atom in a supercell. A potential has no electric fields or spins, so the LO–TO splitting is missing. In PET-MAD, 14 of 217 non-magnetic crystals known at room temperature have imaginary modes, and nine in ten of the stable ones' entropies lie within 8% of measured ones (CRC Handbook; Robie and Hemingway, 1995). The potential gives the forces, and no DFT is run. Our own scripts relax the crystal, and find the force constants and frequencies at the calculated wavevectors. phonopy interpolates, and the scripts sum over its modes.", "caveats": ["The potential has no electric fields, so a polar insulator's LO–TO splitting is missing, and the top of its spectrum may be too low. PET-OMat learned no dispersion forces, so the low modes that move whole layers, chains or molecules are unsure."]}, "notes": ["Dispersion: every mode's frequency in cm⁻¹ along three lines from Γ, in the reciprocal axes of the conventional cell, up to the wave that doubles the primitive cell. A point with * is interpolated. On a superlattice under 10 Å across, a low mode with * can be off by half or more, as one was in HfVGe."], "caution": "Some of these results are doubtful; see the notes after them.", "values": {"has_no_imaginary_phonon_by_a_learned_potential": null, "lowest_optical_phonon_at_Γ_(negative_if_imaginary)_by_a_learned_potential_in_cm⁻¹": 16, "highest_phonon_at_Γ_without_the_LO_shift_by_a_learned_potential_in_cm⁻¹": 319, "lowest_phonon_among_the_waves_that_double_the_cell_(negative_if_imaginary)_by_a_learned_potential_in_cm⁻¹": 12, "most_imaginary_phonon_(negative_or_0_if_there_is_none)_by_a_learned_potential_in_cm⁻¹": null, "top_of_the_phonon_spectrum_by_a_learned_potential_in_cm⁻¹": 330, "mean_phonon_frequency_by_a_learned_potential_in_cm⁻¹": null, "ratio_of_the_lowest_phonon_gap's_upper_edge_to_its_lower_(1_if_there_is_no_gap)_by_a_learned_potential": null, "zero-point_energy_by_a_learned_potential_in_meV_per_atom": null, "vibrational_entropy_at_298_K_by_a_learned_potential_in_J/(K·mol_of_atoms)": null, "harmonic_heat_capacity_at_298_K_by_a_learned_potential_in_J/(K·mol_of_atoms)": null}, "structure": {"cell": {"a": 9.303, "b": 3.728, "c": 13.83}, "sites": [["Zr", "4c", 0.1622, 0.25, 0.0484], ["Sn", "4c", 0.0445, 0.25, 0.6715], ["S", "4c", 0.0113, 0.25, 0.8921], ["S", "4c", 0.1702, 0.25, 0.4928], ["S", "4c", 0.2719, 0.25, 0.2167]], "relaxed_in": "r²SCAN+rVV10", "starting_structure": "a measured one from the Crystallography Open Database"}, "notes_on_the_results": {"notes": ["Harmonic phonons in the learned potential PET-OMat, which learned PBE, from moving each atom in a supercell at least 7 Å across. The potential itself relaxed the crystal, to 25.40 Å³ per atom, and every value here is for that structure, which DFT didn't relax. The potential has no electric fields, so a polar insulator's LO–TO splitting is missing, and the top of its spectrum may be too low. PET-OMat learned no dispersion forces, so the low modes that move whole layers, chains or molecules are unsure.", "Stability: not settled. Although no mode is imaginary at the wavevectors that were calculated, the interpolation makes 1.3% of the modes between them imaginary, down to 28i cm⁻¹.", "At Γ the optical modes are at 16, 18, 25, 26, 34, 42, 45, 45, 51, 58, 61, 63, 64, 65, 70, 71, 78, 115, 116, 139, 139, 146, 147, 167, 167, 188, 193, 200, 208, 214, 214, 216, 216, 224, 225, 226, 232, 232, 234, 244, 245, 248, 252, 253, 260, 275, 277, 282, 285, 293, 296, 298, 308, 308, 310, 318 and 319 cm⁻¹. The whole spectrum's top is 330 cm⁻¹.", "On the zone's boundary, where a wave doubles the cell, the lowest mode at each point is 12 cm⁻¹ at q = (0, 0, 1/2), 18 cm⁻¹ at q = (1/2, 0, 0), 21 cm⁻¹ at q = (1/2, 0, 1/2), 41 cm⁻¹ at q = (0, 1/2, 0), 41 cm⁻¹ at q = (0, 1/2, 1/2), 44 cm⁻¹ at q = (1/2, 1/2, 0) and 44 cm⁻¹ at q = (1/2, 1/2, 1/2). The softest has 41% of its kinetic energy on Sn, 30% on S and 29% on Zr, and moves the atoms mostly along a. Here q is in the reciprocal axes of the conventional cell.", "The following don't count as values, since they need every mode to be real, which is in doubt. With every imaginary mode, which is 1.3% of all, taken as a real one of the same size, the sums over the zone give a mean frequency of 177 cm⁻¹, a zero-point energy of 33.0 meV per atom, and at 298 K an entropy of 35.4 and a heat capacity of 23.1 J/(K·mol of atoms).", "Along (ζ, 0, 0), ζ = 0: 0 (×3), 16, 18, 25, 26, 34, 42, 45, 45, 51, 58, 61, 63, 64, 65, 70, 71, 78, 115, 116, 139, 139, 146, 147, 167, 167, 188, 193, 200, 208, 214, 214, 216, 216, 224, 225, 226, 232, 232, 234, 244, 245, 248, 252, 253, 260, 275, 277, 282, 285, 293, 296, 298, 308, 308, 310, 318, 319; ζ = 1/4*: 26i, 14, 15, 22, 22, 28, 33, 35, 44, 44, 48, 49, 58, 59, 64, 64, 67, 70, 70, 75, 113, 118, 140, 140, 145, 146, 166, 166, 191, 195, 200, 205, 213, 215, 215, 216, 225, 226, 231, 232, 232, 242, 245, 246, 253, 256, 257, 260, 277, 280, 283, 284, 292, 295, 303, 306, 307, 310, 317, 329; ζ = 1/2: 18 (×2), 24 (×2), 24 (×2), 33 (×2), 43 (×2), 51 (×2), 58 (×2), 64 (×2), 70 (×2), 70 (×2), 116 (×2), 141 (×2), 145 (×2), 164 (×2), 196 (×2), 199 (×2), 214 (×2), 216 (×2), 227 (×2), 231 (×2), 239 (×2), 246 (×2), 257 (×2), 263 (×2), 280 (×2), 284 (×2), 299 (×2), 308 (×2), 311 (×2), 320 (×2).", "Along (0, ζ, 0), ζ = 0: as above; ζ = 1/4*: 7i, 3i, 17, 17, 31, 41, 53, 56, 59, 64, 66, 67, 83, 84, 90, 90, 100, 104, 127, 129, 142, 144, 149, 150, 181, 183, 189, 196, 197, 200, 209, 211, 215, 215, 220, 221, 230, 231, 232, 232, 239, 240, 241, 241, 253, 255, 257, 261, 269, 270, 276, 279, 280, 281, 286, 292, 295, 297, 298, 303; ζ = 1/2: 41 (×2), 46 (×2), 63 (×2), 65 (×2), 72 (×2), 74 (×2), 83 (×2), 83 (×2), 114 (×2), 116 (×2), 165 (×2), 166 (×2), 182 (×4), 200 (×2), 205 (×2), 224 (×2), 225 (×2), 228 (×2), 230 (×2), 241 (×2), 246 (×2), 256 (×2), 262 (×2), 268 (×2), 270 (×2), 285 (×2), 291 (×2), 309 (×2), 309 (×2).", "Along (0, 0, ζ), ζ = 0: as above; ζ = 1/4*: 7, 7, 14, 15, 17, 26, 26, 32, 45, 45, 45, 50, 60, 62, 64, 64, 66, 70, 71, 75, 117, 117, 139, 139, 146, 147, 167, 167, 190, 194, 202, 207, 214, 214, 216, 216, 224, 225, 228, 232, 232, 233, 244, 245, 248, 252, 253, 259, 275, 276, 283, 285, 294, 296, 300, 308, 308, 311, 317, 319; ζ = 1/2: 12 (×2), 13 (×2), 24 (×2), 27 (×2), 45 (×2), 48 (×2), 63 (×2), 64 (×2), 70 (×2), 70 (×2), 118 (×2), 139 (×2), 147 (×2), 167 (×2), 193 (×2), 205 (×2), 214 (×2), 216 (×2), 224 (×2), 232 (×2), 232 (×2), 245 (×2), 250 (×2), 255 (×2), 275 (×2), 285 (×2), 295 (×2), 307 (×2), 312 (×2), 316 (×2)."], "on_the_method": {"caveats": ["Stability: not settled.", "The following don't count as values, since they need every mode to be real, which is in doubt. With every imaginary mode, which is 1.3% of all, taken as a real one of the same size, the sums over the zone give a mean frequency of 177 cm⁻¹, a zero-point energy of 33.0 meV per atom, and at 298 K an entropy of 35.4 and a heat capacity of 23.1 J/(K·mol of atoms)."]}}, "run_times": {"this_calculation": ["The learned potential PET-OMat, relaxation, and finite-displacement phonons in a supercell (160 atoms, 120 displacements): 45 s on 4 vCPUs (AMD EPYC).", "phonopy, phonon spectrum and thermal properties from given force constants (20 atoms): 2 s on 4 vCPUs (AMD EPYC).", "phonopy, phonon dispersion from given force constants (20 atoms): 1 s on 4 vCPUs (AMD EPYC).", "Together these used 3.2 vCPU-minutes."]}}